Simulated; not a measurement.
{"formula": "CaAl2SiO6", "space_group": "P2_1/c", "property": "relaxed structure and formation energy", "method": {"name": "r²SCAN", "program": "dft", "known_error": "On oxides and halides in our tests, it missed measured formation enthalpies by 0.07 eV per atom and volumes by 1% on average. Its competing phases and elements may have used any of our builds. Put on one zero, their energies agreed within 0.13 meV per atom in nine of ten, but about one magnetic run in fifty ended in another state."}, "notes": ["A learned potential took the relaxation's first steps, and DFT finished it. No distortion of lower symmetry was looked for, except any that an order of spins or orbitals brings, so the crystal may be unstable against one.", "The hull is built from a list of measured and predicted phases of these elements, in the same method. Most of those were relaxed by a learned potential and then loosely by DFT, which in a few left the potential's cell as it was.", "A label such as Al1 counts that element's sites, in the structure's order.", "The formation energy is relative to fcc Ca, fcc Al, diamond Si and O₂ molecules.", "The gap in r²SCAN is typically 20 to 30% too narrow, by our tests."], "structure": {"cell": {"a": 9.602, "b": 8.668, "c": 5.279, "beta": 105.36}, "sites": [["Ca", "4e", 0.2328, 0.0616, 0.4854], ["Al", "4e", 0.0386, 0.1527, 0.8301], ["Al", "4e", 0.2437, 0.6605, 0.4855], ["Si", "4e", 0.4634, 0.1538, 0.1881], ["O", "4e", 0.1151, 0.2268, 0.1385], ["O", "4e", 0.1172, 0.5235, 0.2942], ["O", "4e", 0.1533, 0.6696, 0.7631], ["O", "4e", 0.3616, 0.6664, 0.2261], ["O", "4e", 0.3867, 0.5105, 0.6821], ["O", "4e", 0.4041, 0.2423, 0.9033]], "relaxed_in": "r²SCAN", "before_relaxation": {"source": "a calculated one from the Materials Project", "space_group": "P2_1/c", "cell": {"a": 9.712, "b": 8.759, "c": 5.33, "beta": 105.11}, "sites": [["Ca", "4e", 0.2323, 0.0622, 0.4845], ["Al", "4e", 0.0378, 0.1528, 0.8322], ["Al", "4e", 0.2434, 0.6587, 0.4833], ["Si", "4e", 0.4636, 0.1537, 0.1846], ["O", "4e", 0.114, 0.2263, 0.1406], ["O", "4e", 0.1174, 0.5223, 0.2939], ["O", "4e", 0.1537, 0.6698, 0.7618], ["O", "4e", 0.3616, 0.6656, 0.2284], ["O", "4e", 0.3853, 0.5092, 0.6805], ["O", "4e", 0.4044, 0.2415, 0.8995]]}}, "values": {"formation_energy_eV_per_atom": -3.255, "energy_above_hull_meV_per_atom": 56, "cohesive_energy_eV_per_atom": 6.35, "band_gap_eV": 5.24, "gap_is_direct": true, "least_direct_gap_eV": 5.24, "density_g_per_cm3": 3.42, "volume_Å3_per_atom": 10.59, "magnetic_order": "none", "dimensions_of_bonding": 3, "is_polar": false, "nearest_neighbours_Å": {"Si–O": 1.6, "Al–O": 1.72, "Ca–O": 2.32}, "neighbours": {"Ca": "8 O (7 at 2.32 to 2.53 and 1 at 2.85 Å) [1 more O at 3.31 Å]", "Al1": "4 O at 1.72 to 1.78 Å [AlO₄ tetrahedron, angles 101 to 119°]", "Al2": "6 O at 1.80 to 2.09 Å [AlO₆ octahedron, uneven bonds, angles 78 to 102°]", "Si": "4 O at 1.60 to 1.66 Å [SiO₄ tetrahedron, angles 105 to 120°]", "O1": "2 Al at 1.72 and 1.75 Å (129° apart) and 2 Ca at 2.36 and 2.40 Å", "O2": "2 Al at 1.74 and 1.80 Å (140° apart) and 1 Ca at 2.32 Å", "O3": "3 Al (1 at 1.78, 1 at 1.89 and 1 at 1.94 Å) and 1 Ca at 2.35 Å", "O4": "1 Si at 1.62 Å, 2 Al at 1.99 and 2.09 Å and 1 Ca at 2.49 Å", "O5": "1 Si at 1.60 Å, 1 Al at 1.97 Å (Si–O–Al 148°) and 1 Ca at 2.53 Å", "O6": "2 Si at 1.65 and 1.66 Å (141° apart) and 2 Ca at 2.48 and 2.85 Å"}, "shortest_distances_of_other_pairs_Å": {"Ca–Al": 3.04, "Al–Al": 3.06, "Si–Si": 3.12, "Ca–Si": 3.14, "Al–Si": 3.18}, "lowest_mixture_of_other_formulas": [{"formula": "Ca3Al2Si3O12", "space_group": "Ia-3d", "share_of_atoms": 0.667, "formation_energy_eV_per_atom": -3.313, "structure_is_from": "the Materials Project"}, {"formula": "Al2O3", "space_group": "R-3c", "share_of_atoms": 0.333, "formation_energy_eV_per_atom": -3.308, "structure_is_from": "the Materials Project"}], "energy_above_that_mixture_meV_per_atom": 56}, "measured": ["Measured on CaAl2SiO6 (kushiroite, C2/c): density 3.4 g/cm³.", "Measured on CaAl2SiO6 (diopside type, C2/c): density 3.435 g/cm³ (298 K, X-ray).", "Measured on CaAl2SiO6 (pyroxene, C2/c): formation enthalpy -3.4132 eV/atom (298 K).", "Measured on CaAl2SiO6 (Ca-Al pyroxene, C2/c): formation enthalpy -3298.2 kJ/mol (298 K).", "Measured on CaAl2SiO6 (pyroxene, C2/c): formation enthalpy -3280.3 kJ/mol (298.15 K)."], "notes_on_the_results": {"notes": ["Through its 8 O, Ca shares edges with 2 Ca, 5 Al and 2 Si, and corners with 2 Al and 2 Si. Through its 4 O, Al1 shares edges with 2 Ca, and corners with 2 Ca and 5 Al (Al–O–Al 116 to 140°). Through its 6 O, Al2 shares edges with 3 Ca and 2 Al, and corners with 3 Al (Al–O–Al 116 to 140°) and 3 Si. Through its 4 O, Si shares edges with 2 Ca, and corners with 2 Ca, 3 Al and 2 Si (Si–O–Si 141°).", "Another structure of this formula, one from the Materials Project in space group C2, lies 36 meV per atom below the crystal. That structure has a formation energy of −3.291 eV per atom and 10.5 Å³ per atom, and is listed with 20 atoms in its primitive cell. On its own mesh of k-points, that structure's gap is 5.5 eV in r²SCAN. The Materials Project or the COD lists a sample in that space group.", "No moments survive from a start with parallel spins.", "The band gap is direct, at Γ."]}, "run_times": {"relaxation_and_ground_state": ["The learned potential PET-MAD, first guess at the structure, which DFT may not use (40 atoms): 17 s on 4 vCPUs (AMD EPYC).", "r²SCAN single point, 2 runs (40 atoms): 8 s (24 k-points, spin-polarised) and 33 s (90 k-points) on 16 vCPUs.", "r²SCAN relaxation (40 atoms, 24 k-points, 6 steps): 8 s on 16 vCPUs (AMD EPYC).", "r²SCAN single point with band energies, 2 runs (40 atoms, 24 k-points): 14 s (bands at 11 k-points) and 58 s (bands at 66 k-points) on 16 vCPUs (Intel Xeon).", "Together these used 33 vCPU-minutes."]}}